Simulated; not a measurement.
{"formula": "Cr(BF4)Cl", "space_group": "C2/m", "property": "orbital make-up of the electronic states", "method": {"name": "r²SCAN+U+rVV10 (U = 1 eV on Cr), with Löwdin's projections of the states", "program": "our DFT code", "known_error": "In our tests on eleven compounds of Cr to Ni, VASP's U, which acts on other orbitals than our DFT code's, gave the d states 1 to 9 points more of the valence edge, in one made the lowest empty state another band's, and moved the d states' centre up by up to 0.4 eV and the anion's p down by up to 0.6 in the five where those were compared, while another choice of orbitals often changes a share by 10 to 60% of itself."}, "notes": ["Our DFT code projects the states on free atoms' orbitals, made orthogonal by Löwdin's method, and our own script averages over energy, so counts and shares are approximate.", "A shell's centre is the mean energy of the middle 80% of its filled states, over all its element's atoms, and its marks are the means around their 10% and 90% points. Its count includes its share of the bonds, so a formally empty shell has one too.", "What a shell has below the lowest energy that is counted, as in the 2s bands of N, O and F, is left out, so its count can be short.", "Energies are from the valence-band top, and states are counted down to −12 eV. A shell may have gaps between its marks, so its centre is a mean and needn't be a level. Weight in a distant band can pull a mark far out, and the centre too.", "The U lowers the filled states of the shell that it acts on and raises the empty ones, so these figures depend on its size.", "The shares of the highest filled and the lowest empty state are means over any states that are degenerate with them. Those within 0.3 eV can differ, since a flatter band nearby can outweigh that state.", "The rest of the states lies in shells that aren't named, such as most elements' outer s, or in no orbital, as between the atoms. Most metals' empty p shells aren't projected on, so their neighbours' counts and shares take in part of that weight.", "The remaining notes are on the crystal's structure and ground state.", "In our tests on five chlorides and bromides, the gap in r²SCAN with a U was up to 1.5 eV too narrow. We have tested no fluoride, whose gap may be several eV too narrow.", "r²SCAN+U+rVV10 can choose the wrong magnetic order, or give one to a crystal that really has none."], "caution": "The crystal's structure or ground state is in some doubt; see the notes after the results.", "values": {"filled_shells": {"Cr 3d": {"electrons_per_atom": 4.4, "centre_eV": -1.12, "lower_mark_eV": -4.6, "upper_mark_eV": -0.1}, "B 2p": {"electrons_per_atom": 0.8, "centre_eV": -8.32, "lower_mark_eV": -9.0, "upper_mark_eV": -6.3}, "Cl 3p": {"electrons_per_atom": 5.5, "centre_eV": -3.08, "lower_mark_eV": -4.4, "upper_mark_eV": -1.8}, "F 2p": {"electrons_per_atom": 5.5, "centre_eV": -6.06, "lower_mark_eV": -9.2, "upper_mark_eV": -4.2}}, "shares_within_0.3_eV_of_the_valence_band_top_percent": {"Cr 3d": 85, "F 2p": 4, "Cl 3p": 4, "the rest": 7}, "shares_within_0.3_eV_of_the_conduction_band_bottom_percent": {"Cr 3d": 75, "Cl 3p": 14, "F 2p": 4, "the rest": 6}, "shares_of_the_highest_filled_state_percent": {"Cr 3d": 84, "F 2p": 5, "Cl 3p": 4, "the rest": 6}, "shares_of_the_lowest_empty_state_percent": {"Cr 3d": 76, "Cl 3p": 14, "F 2p": 4, "the rest": 7}}, "structure": {"cell": {"a": 9.12, "b": 7.062, "c": 7.453, "beta": 120.41}, "sites": [["Cr", "4i", 0.2048, 0, 0.1784], ["B", "4i", 0.3883, 0, 0.7027], ["Cl", "4i", 0.0512, 0, 0.8156], ["F", "4i", 0.3521, 0, 0.492], ["F", "4i", 0.4288, 0, 0.1721], ["F", "8j", 0.1755, 0.3388, 0.26]], "relaxed_in": "r²SCAN+U+rVV10 (U = 1 eV on Cr)", "starting_structure": "a calculated one from the Alexandria database"}, "ground_state": {"method": "r²SCAN+U+rVV10", "program": "our DFT code", "energy_above_hull_meV_per_atom": 29, "magnetic_order": "antiferromagnetic"}, "notes_on_the_results": {"notes": ["The remaining notes are on the crystal's structure and ground state.", "Started from a learned potential's guess instead, DFT relaxes the crystal into another form, with space group C2/m and 14.23 Å³ per atom, which is 18 meV per atom lower, and which the energy above the hull doesn't count.", "The electrons with a U may settle in several states, and this is the lowest that a search found in this cell."]}, "run_times": {"this_property": ["Our DFT code, r²SCAN+U+rVV10 single point with density of states (14 atoms, 5×5×5 k-mesh, 11×11×11 k-mesh for the density of states, spin-polarised): 2.6 min on 16 vCPUs (Intel Xeon)."]}}